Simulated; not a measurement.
{"formula": "Ni2Pd5Pt2", "space_group": "C2/m", "property": "magnetic ground state among collinear orders", "method": {"name": "r²SCAN", "program": "dft", "known_error": "On metals of V to Ni other than oxides and halides in our tests, it told rightly whether a magnet has a net moment or is an antiferromagnet in 82 of 96, made strong magnets' net moments 14% too large on average, and gave moments to 13 of 22 that have no magnetic order. Its competing phases and elements may have used any of our builds. Put on one zero, their energies agreed within 0.13 meV per atom in nine of ten, but about one magnetic run in fifty ended in another state."}, "notes": ["The moments are spins alone, and a site's is that within a sphere whose radius is about 0.4 of its atom's shortest bond.", "A label such as Pd1 counts that element's sites, in the structure's order.", "The values with spin–orbit coupling rest on a further run, with no atom moved and the spins started along c. All the others leave it out.", "Moments that are too large can reverse the polarisation's sign, as they do in iron.", "In our tests r²SCAN made most magnetic metals' net moments too large, a few by over half. A weak moment can be several times too large, and even a large one may not be real."], "caution": "Some of these results are doubtful; see the notes after them.", "values": {"magnetic_order": "ferromagnetic", "kind_of_order_is_decided_in_this_method": true, "net_moment_μB_per_formula_unit": 4.35, "magnetisation_T": 0.39, "site_moments_μB": {"Ni": 1.16, "Pd1": 0.27, "Pd2": 0.29, "Pd3": 0.32, "Pt": 0.39}, "spin_polarisation_at_fermi_level_percent": -56, "with_spin_orbit": {"sizes_of_spin_moments_μB": {"Ni": 1.14, "Pd": 0.27, "Pt": 0.37}, "net_spin_moment_μB_per_formula_unit": 4.15}, "without_it_on_the_same_k_points": {"sizes_of_spin_moments_μB": {"Ni": 1.17, "Pd": 0.3, "Pt": 0.4}, "net_spin_moment_μB_per_formula_unit": 4.42}, "list_of_orders": [{"order": "parallel spins", "energy_meV_per_magnetic_atom": 0}, {"order": "spins opposed in all of the Ni–Ni pairs at 3.84 Å, none at 3.88 Å, none at 4.69 Å and half at 4.73 Å", "energy_meV_per_magnetic_atom": 32}, {"order": "spins opposed in none of the Ni–Ni pairs at 3.84 Å, none at 3.88 Å, none at 4.69 Å and half at 4.73 Å", "energy_meV_per_magnetic_atom": 34}, {"order": "spins opposed in none of the Ni–Ni pairs at 3.84 Å, half at 3.88 Å, 1/4 at 4.69 Å and 1/4 at 4.73 Å", "energy_meV_per_magnetic_atom": 45}]}, "structure": {"cell": {"a": 8.533, "b": 3.878, "c": 8.18, "beta": 108.34}, "sites": [["Ni", "4i", 0.3345, 0, 0.7779], ["Pd", "2a", 0, 0, 0], ["Pd", "4i", 0.3309, 0, 0.4439], ["Pd", "4i", 0.3355, 0, 0.1104], ["Pt", "4i", 0.0036, 0, 0.6713]], "relaxed_in": "r²SCAN", "starting_structure": "a calculated one from the Alexandria database"}, "ground_state": {"method": "r²SCAN", "program": "dft", "energy_above_hull_meV_per_atom": 46}, "notes_on_the_results": {"notes": ["By their coarse meshes of k-points, the list's energies can be several meV off.", "The polarisation is averaged over about 0.1 eV, and is negative since it favours the minority spin.", "This is the lowest state found from 15 collinear starts. The list's distances and energies, per Ni, are from rougher runs with fewer k-points, on the structure relaxed from parallel spins. With the two compared states relaxed and with the full k-points, the best other state lies 30 meV per Ni higher. The list leaves out further states, from +50 up."]}}